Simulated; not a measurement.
{"formula": "K7BaY2B15O30", "space_group": "R32", "property": "point defect", "of": {"defect": "Sr on K's site", "site": ["K", "9d", 0.4888, 0, 0]}, "method": {"name": "HSE06 supercell at one k-point, with the atoms held where r²SCAN left them after a search in PBEsol, and corrected for its size", "program": "VASP 6.6.1, with our DFT code for the band gap and the permittivities, and pydefect 0.10.1 for the correction"}, "notes": ["Only the nearest neighbours are listed, so longer bonds may be left out.", "The remaining notes are on the crystal's structure and ground state.", "The gap in r²SCAN is typically 20 to 30% too narrow, by our tests."], "caution": "Some of these results are doubtful; see the notes after them.", "structure": {"cell": {"a": 13.005, "c": 15.849}, "sites": [["K", "3a", 0, 0, 0], ["K", "9d", 0.4888, 0, 0], ["K", "9e", 0.4656, 0, 0.5], ["Ba", "3b", 0, 0, 0.5], ["Y", "6c", 0, 0, 0.2685], ["B", "9d", 0.7484, 0, 0], ["B", "18f", 0.0795, 0.544, 0.2874], ["B", "18f", 0.1006, 0.8711, 0.1297], ["O", "18f", 0.005, 0.8167, 0.0756], ["O", "18f", 0.0082, 0.4746, 0.2203], ["O", "18f", 0.0364, 0.5974, 0.3406], ["O", "18f", 0.0367, 0.1455, 0.6314], ["O", "18f", 0.0639, 0.1671, 0.1955]], "relaxed_in": "r²SCAN", "starting_structure": "a measured one from the Crystallography Open Database"}, "values": {"host_band_gap_eV": 6.18, "stable_charges": [1, 0], "further_charges_may_be_stable": true, "transition_levels": [{"charges": "+1/0", "above_valence_band_eV": null, "below_conduction_band_eV": null}]}, "ground_state": {"method": "r²SCAN", "program": "our DFT code", "energy_above_hull_meV_per_atom": 4, "magnetic_order": "none"}, "notes_on_the_results": {"notes": ["Charges from +1 to −1 were calculated, in a supercell of 110 atoms whose images lie 13.0 Å apart. There, at one mean-value k-point, away from Γ, VASP relaxed 13 defect structures with PBEsol, and then, with r²SCAN, the best at each charge that the defect held. A relaxation stops, often at its first step in the second functional, once it is predicted to gain under 4 meV more in the first or 8 meV in the second, and that gain is counted. One that runs out of steps may have up to 50 meV left. The size correction (after Kumagai and Oba) uses a static permittivity of 6.3 to 7.7 by axis. Of three sites it is on the one that is lowest at a charge of +1, by 0.08 and 0.08 eV in PBEsol. Its other charges were started only there, and on another site its levels may differ.", "VASP then ran HSE06 on two of the defect's structures and on the perfect cell, with the atoms held. Those are the states that were stable in r²SCAN or might become so, and the hybrid hasn't tested any other charge. The valence-band top is the perfect cell's highest level, moved by r²SCAN's step from its k-point to the true top, and the gap of 6.2 eV is HSE06's by our DFT code.", "As the Fermi level rises through the gap, the defect's charge goes from +1 to 0. (+1/0) isn't settled: at a charge of 0, the study in r²SCAN, with self-interaction taken out, traps its electron, and the hybrid binds it less than that study does, and by under 0.6 eV if at all, on a structure from that study. It isn't known whether the defect can turn negative.", "Counting from the valence-band top, the study from r²SCAN's energies, in the same gap, has (+1/0) at 5.12 eV. That study's energy at a charge of 0 isn't plain r²SCAN's, whose self-interaction tends to spread a carrier. The trapped electron's energy is taken from its orbital, as calculated in the same structure without that carrier. Not all of that study's levels are settled.", "At a charge of +1, it has 6 O at 2.60 Å and 1 B at 3.21 Å, where K had 6 O at 2.79 to 2.88 Å and 1 B at 3.38 Å.", "With self-interaction taken out, the study in r²SCAN traps an electron 1.06 eV from the conduction-band bottom, at a charge of 0. Methods can differ by half an eV or more on such a carrier, even on one structure.", "At a charge of −1 the extra electrons spread widely from each of the search's usual starting structures that settled in PBEsol, whose conduction band lies too low. So four distorted starting structures were relaxed again at a k-point where that band lies 0.30 eV higher. The lowest structure that kept those electrons localised was relaxed in r²SCAN at the usual k-point, but gave no such state there. A DX centre isn't ruled out.", "These further numbers aren't settled. A state at a charge of 0 isn't counted, since a carrier is bound less than in r²SCAN with its self-interaction taken out. If it is counted, then by HSE06's own states, at +1 and 0, (+1/0) lies 0.24 eV below the conduction-band bottom.", "No starting structure put a second electron into the first one's distortion, so a state with two may lie lower than any here, which would deepen its level or add one.", "HSE06 often makes so wide a gap too narrow, by a few tenths of an eV or, in the widest, by over 2 eV, so levels may lie further from one edge or both than is given, and one just inside the true gap may be missed."], "on_the_method": {"known_error": "Twenty donors' levels were 0.13 eV from measured ones on average, but the eight deeper than 0.1 eV were 0.3 off and the worst 1.2."}}, "run_times": {"this_property": ["Our DFT code, r²SCAN single point (55 atoms, 3×3×3 k-mesh): 13 s on 16 vCPUs (Intel Xeon).", "Our DFT code, HSE06 single point (55 atoms, 2×2×2 k-mesh): 1.7 min on 16 vCPUs (AMD EPYC).", "Our DFT code, r²SCAN single point with band energies (55 atoms, 32 k-points, bands at 4 k-points): 26 s on 16 vCPUs (Intel Xeon).", "Our DFT code, r²SCAN DFPT Γ-point phonons, permittivity and Born charges with their ground state (55 atoms, 3×3×3 k-mesh, further k-points of its own for the field's response): 8.7 min on 16 vCPUs (Intel Xeon).", "pydefect, finite-size charge corrections, 21 runs: 2 to 4 s each on 4 vCPUs, summing to 48 s.", "Its runs, timed or not, include those on the perfect crystal, and the semilocal search for the defect's structures."]}}